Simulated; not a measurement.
{"formula": "Ag2MnCr2S6", "space_group": "C2/m", "property": "Bader charges", "method": {"name": "r²SCAN, with Bader's analysis of the density", "program": "our DFT code", "known_error": "In our tests on over 100 crystals, our DFT code's and VASP's mean charges of an element differed by 0.01 e in the median, and by about 0.3 e at most, in perchlorates, where our DFT code's match a calculation with all the electrons."}, "notes": ["A Bader charge is not an oxidation state: in a salt it's usually smaller, and in an alloy it also counts how the atoms share the space.", "Our own script averages the atoms' charges, and gives any maximum of the density on a bond between two like atoms of a non-metal or metalloid to those atoms.", "The remaining notes are on the crystal's structure and ground state.", "A non-collinear magnetic order, of which none was calculated, may be lower.", "r²SCAN can choose the wrong magnetic order, or give one to a crystal that really has none."], "caution": "The crystal's structure or ground state is in some doubt; see the notes after the results.", "values": {"mean_charges_e": {"Ag": 0.41, "Mn": 1.37, "Cr": 1.41, "S": -0.84}, "mean_basin_volumes_Å3": {"Ag": 26.7, "Mn": 9.1, "Cr": 9.5, "S": 24.0}}, "structure": {"cell": {"a": 6.039, "b": 10.418, "c": 7.238, "beta": 98.15}, "sites": [["Ag", "4g", 0, 0.1524, 0], ["Mn", "2c", 0, 0, 0.5], ["Cr", "4h", 0, 0.3385, 0.5], ["S", "4i", 0.356, 0, 0.6825], ["S", "8j", 0.1337, 0.165, 0.3228]], "relaxed_in": "r²SCAN", "starting_structure": "a calculated one from the Alexandria database"}, "ground_state": {"method": "r²SCAN", "program": "our DFT code", "energy_above_hull_meV_per_atom": 35, "magnetic_order": "antiferromagnetic"}, "notes_on_the_results": {"notes": ["The remaining notes are on the crystal's structure and ground state.", "Without a U, the gap in r²SCAN of a compound with moments on an open d shell can be several times too narrow."]}, "run_times": {"this_property": ["Our DFT code, r²SCAN single point with Bader charges (22 atoms, 96 k-points, spin-polarised): 38 s on 16 vCPUs (AMD EPYC)."]}}